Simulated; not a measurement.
{"formula": "BiSn2S4", "space_group": "R-3m", "property": "plasma frequency and Fermi velocity", "method": {"name": "r²SCAN+rVV10", "program": "The DFT code and BoltzTraP2 26.3.1", "known_error": "In our tests on 28 metals, its plasma frequencies missed the measured ones by 13% in the median and were mostly too high, most of all in the magnets Fe and FeSn, at 1.7 and 2.6 times the measured."}, "notes": ["BoltzTraP2 interpolated the bands from 981 irreducible k-points. The sums over the Fermi surface are at 300 K, without spin–orbit coupling. The plasma frequency is Drude's, unscreened. All electrons are taken to have one mean free path λ, which isn't calculated. Correlations that make electrons heavier are left out."], "structure": {"cell": {"a": 3.945, "c": 38.347}, "sites": [["Bi", "3a", 0, 0, 0], ["Sn", "6c", 0, 0, 0.2368], ["S", "6c", 0, 0, 0.1309], ["S", "6c", 0, 0, 0.3769]], "relaxed_in": "r²SCAN+rVV10", "starting_structure": "a calculated one from the Alexandria database"}, "values": {"plasma_frequency_eV": 2.78, "rms_fermi_velocity_1e5_m_per_s": 3.47, "resistivity_times_mean_free_path_1e-16_ohm_m2": 23.3, "lowest_plasma_frequency_eV": 2.63, "highest_plasma_frequency_eV": 3.05, "resistivity_times_mean_free_path_along_best_axis_1e-16_ohm_m2": 19.4, "resistivity_times_mean_free_path_along_worst_axis_1e-16_ohm_m2": 25.9}, "ground_state": {"method": "r²SCAN+rVV10", "program": "dft", "energy_above_hull_meV_per_atom": 112, "magnetic_order": "none"}, "notes_on_the_results": {"notes": ["The plasma frequency is 2.63 eV in the ab plane and 3.05 along c, with a root mean square of 2.78. On their own k-mesh, these sums have 0.60 states per eV and atom at the Fermi level.", "The resistivity times λ is 25.9 × 10⁻¹⁶ Ω m² in the ab plane and 19.4 along c, with a harmonic mean of 23.3."]}, "run_times": {"this_property": ["r²SCAN+rVV10 single point with band energies (7 atoms, 256 k-points, bands at 49 k-points): 7 s on 4 vCPUs (AMD EPYC).", "r²SCAN+rVV10 single point with band energies, 6 runs (7 atoms, 256 k-points): from 7 s (bands at 140 k-points) to 15 s (bands at 981 k-points) on 16 vCPUs (AMD EPYC), summing to 69 s.", "BoltzTraP2, band interpolation and Boltzmann transport, 4 runs (7 atoms, 2 bands): from 2 s (49 irreducible k-points) to 6 s (981 irreducible k-points) on 4 vCPUs (Intel Xeon), summing to 14 s.", "Together these used 20 vCPU-minutes."]}}